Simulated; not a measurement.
{"material": "amorphous SiO₂/largely crystalline HfO₂ with an oxide layer of 75% Sr and 25% Nb", "family": "dipole layers between amorphous silica and largely crystalline hafnia", "design": {"dopant": "Nb", "codopant": "Sr", "share": 75}, "added_cations_1e14_per_cm2": {"Nb": 1.81, "Sr": 5.44}, "method": "Learned potentials made this structure. NEP89 quenched the two films, and PET-MAD relaxed them, and then, with every mass set to 25 u, melted the middle of the stack at 5000 K, held it at 3200 K for 4.5 ps, cooled it to 1400 K in 9 ps and then to 100 K, and relaxed it. r²SCAN at 500 eV (PAW, Γ point, dipole correction) then relaxed it for up to 12 steps, towards 0.12 eV/Å. Atoms tagged 0 stayed where the potentials put them, and those tagged 2 moved as one body. The undoped stacks' and crystalline oxides' values were calculated beforehand in the DFT code, with the same PAW files. A threshold shift is the vacuum step of a blank, which is the same stack with a layer of HfO₂, less this stack's.", "check_against_measurements": "This method missed its check: for six elements, differences between mean shifts were 0.32 V off, where 0.25 was allowed and predicting no change gives 0.44. That supports a large change's direction, and not its size. The other quantities are unchecked. No measured shift was compared for Nb. Measured with Sr alone, in other stacks: the most negative of five caps of unknown dose (Kirsch et al., Applied Physics Letters, 2008), whose shifts were 0.25 to 0.6 V in size (Sivasubramani et al., VLSI Symposium 2007).", "limits": "There is no silicon channel, gate metal or fixed charge, and the layer was put at the interface by hand. The potentials have no explicit long-range electrostatics. PET-MAD's energies favour large dipoles more than r²SCAN's do, so it probably exaggerates differences between layers. The slab's free faces can set its gap. The melt's height is fixed by an assumed volume for each oxide, which the added thickness mostly repeats.", "note": "This is one small glass. Its step scatters from glass to glass by 0.6 to 1.2 V, depending on the layer, so only the mean of many is a prediction. A state's shares are as the DFT code divides it among the atoms, and another division would give other shares.", "zero_of_the_shifts": "The blank only adds HfO₂ to HfO₂, which should shift nothing, yet its vacuum step lies 0.26 ± 0.05 V from that of the stack with no layer, for an unknown cause. So the zero of these shifts is unsure by about that much, and those from the blank were mostly more negative than the measured ones.", "threshold_shift_of_all_cells_V": {"mean": -0.974, "standard_error": 0.083, "cells": 128, "mean_from_the_stack_with_no_layer": -0.709}, "r2SCAN": {"vacuum_step_hafnia_less_silica_eV": -1.361, "slab_gap_eV": 3.828, "highest_filled_state_shares": {"Si": 0.04, "O": 0.95, "Hf": 0.01, "Sr": 0.01, "Nb": 0.0}, "lowest_empty_state_shares": {"Si": 0.01, "O": 0.32, "Hf": 0.05, "Sr": 0.01, "Nb": 0.61}, "threshold_shift_V": -0.118, "largest_force_left_eV_per_angstrom": 0.118, "dopants": {"Nb": {"effective_coordination_number": 4.32, "oxygen_bond_angstrom": 1.896, "share_of_its_oxygens_on_Si": 0.1, "share_of_its_oxygens_on_Hf": 0.6}, "Sr": {"effective_coordination_number": 5.71, "oxygen_bond_angstrom": 2.536, "share_of_its_oxygens_on_Si": 0.48, "share_of_its_oxygens_on_Hf": 0.4}}, "Si_O_Si_bridges": 46, "oxygens_on_one_Si": 5, "O_O_bonds": 0}, "structure_from_the_learned_potentials": {"cell_angstrom": [10.5, 10.5, 29.0], "elements": "Si O Si O O O O O O Si O O Si O O O Si O O O Si O O O Si O O O O O Si O Si Si Si Si Si Si O O O O O Si Si O O O Si O O Si O Si Si O O Si O Si O O O O Si O O O O O Si O O Hf O O O O O O O O Hf Hf O Hf O O Hf O O O O O O O O O Hf Hf Hf Hf Hf Hf Hf O Hf O O O O O Hf Hf Hf Hf O O O Hf O O O Hf O O O Hf O O O O O Hf Hf O O O O Hf O Hf O O O O Sr O O O O Sr O Sr Sr Sr O O Sr Nb O O Nb", "tags": "0010100110000100011111110000010100001110001101101101011001100100011011102112212211121121212121122212121112211112112122112222112222121221121212211111111111111111111", "positions_angstrom": [[4.132, 8.754, 5.878], [2.688, 8.373, 5.177], [1.408, 0.002, 11.757], [7.721, 10.191, 6.24], [7.972, 0.744, 11.878], [3.812, 10.216, 6.486], [1.936, 1.716, 5.997], [3.996, 2.532, 10.237], [2.66, 0.029, 12.84], [5.612, 3.394, 6.59], [0.353, 2.418, 8.087], [10.269, 0.332, 6.593], [8.254, 7.881, 8.414], [9.398, 2.583, 10.344], [8.756, 3.938, 7.849], [3.432, 5.638, 8.297], [9.342, 2.672, 8.68], [0.014, 0.726, 12.197], [4.669, 5.711, 12.297], [6.396, 1.791, 10.228], [4.789, 8.682, 10.464], [5.899, 4.415, 10.466], [5.431, 0.537, 12.515], [1.399, 6.525, 10.048], [0.407, 1.832, 6.548], [3.043, 1.366, 8.266], [9.001, 9.326, 8.397], [4.945, 4.82, 6.167], [0.233, 7.231, 5.498], [9.988, 6.794, 11.841], [9.237, 6.753, 5.937], [3.467, 7.982, 9.658], [8.638, 3.799, 6.222], [2.546, 6.866, 8.922], [3.883, 5.871, 6.742], [1.753, 7.31, 6.024], [1.015, 7.306, 11.43], [6.475, 0.486, 11.204], [4.397, 8.64, 12.114], [9.83, 2.774, 5.721], [2.514, 5.866, 5.846], [5.71, 3.415, 8.195], [9.211, 2.81, 13.045], [3.291, 5.669, 13.166], [7.04, 8.724, 6.02], [7.316, 6.0, 11.959], [1.838, 0.917, 10.504], [8.46, 1.379, 8.202], [5.468, 3.038, 9.758], [1.094, 8.918, 11.439], [4.424, 7.41, 6.766], [8.35, 7.292, 11.624], [5.634, 8.903, 5.216], [5.854, 5.847, 11.177], [9.266, 1.772, 11.813], [9.16, 6.843, 7.56], [8.917, 5.226, 5.509], [3.29, 1.107, 9.812], [8.288, 7.456, 9.986], [3.354, 1.25, 6.698], [6.888, 8.104, 7.542], [1.977, 6.656, 12.624], [7.098, 3.296, 5.925], [4.581, 2.198, 6.186], [8.854, 0.055, 7.352], [4.128, 10.29, 10.135], [6.326, 9.531, 10.51], [1.863, 7.658, 7.644], [7.98, 8.327, 12.77], [5.619, 7.174, 10.337], [4.222, 10.002, 12.973], [8.114, 7.74, 5.274], [9.162, 1.559, 23.769], [6.903, 1.644, 18.085], [8.048, 5.074, 20.114], [6.353, 1.557, 23.819], [9.163, 5.061, 23.767], [8.0, 8.494, 20.103], [1.423, 3.308, 22.008], [3.918, 8.558, 23.77], [5.306, 5.044, 19.794], [0.05, 5.19, 19.628], [1.54, 8.675, 18.466], [10.457, 10.306, 23.396], [3.355, 1.346, 15.987], [4.261, 3.274, 19.669], [3.913, 1.564, 23.765], [8.075, 1.633, 20.025], [7.79, 1.559, 22.296], [5.333, 8.603, 19.836], [3.954, 6.807, 21.81], [2.842, 3.219, 18.215], [9.169, 8.56, 23.77], [5.506, 3.297, 17.956], [2.83, 5.0, 20.124], [3.91, 5.062, 23.771], [6.352, 5.057, 23.82], [3.948, 3.315, 21.81], [6.641, 5.064, 18.166], [5.207, 6.808, 23.396], [6.75, 8.498, 18.337], [2.542, 5.059, 22.294], [9.373, 3.354, 19.671], [9.389, 6.835, 19.701], [4.126, 6.77, 19.654], [6.673, 3.308, 22.007], [10.46, 6.808, 23.392], [1.717, 4.958, 16.37], [7.254, 1.482, 16.157], [0.069, 1.573, 20.11], [9.94, 8.639, 15.314], [9.199, 3.307, 21.813], [1.601, 4.896, 18.302], [1.458, 1.579, 18.692], [7.79, 5.059, 22.296], [4.245, 10.304, 19.76], [9.202, 10.307, 21.812], [1.104, 5.059, 23.817], [0.052, 8.537, 19.899], [9.37, 10.334, 19.69], [1.103, 1.557, 23.823], [6.359, 8.56, 23.822], [6.676, 10.307, 22.004], [5.202, 3.309, 23.394], [8.091, 6.79, 18.099], [5.325, 10.021, 17.594], [6.678, 6.81, 22.009], [5.21, 10.307, 23.394], [1.426, 10.309, 22.008], [3.953, 10.305, 21.813], [0.057, 7.284, 17.633], [9.203, 6.81, 21.81], [6.607, 5.077, 16.147], [2.545, 8.56, 22.296], [2.539, 1.559, 22.297], [5.373, 1.44, 19.628], [5.476, 6.848, 18.054], [1.429, 6.81, 22.002], [8.08, 3.398, 18.064], [10.453, 3.307, 23.396], [2.581, 6.818, 18.308], [7.795, 8.559, 22.297], [1.11, 8.557, 23.819], [2.787, 8.61, 20.136], [4.535, 9.646, 14.556], [2.586, 4.26, 13.387], [1.64, 7.08, 15.355], [7.906, 10.252, 18.264], [2.422, 8.954, 16.457], [9.436, 5.873, 15.162], [0.329, 10.412, 18.19], [3.763, 3.802, 15.829], [0.292, 3.16, 18.136], [8.333, 3.517, 15.561], [6.106, 6.876, 14.44], [8.06, 10.118, 14.457], [7.372, 8.245, 16.132], [2.865, 10.461, 18.292], [0.204, 4.651, 13.148], [9.109, 7.348, 16.254], [2.837, 1.58, 20.225], [3.774, 6.277, 14.582], [3.841, 10.177, 16.338]]}, "structure_after_r2SCAN": {"cell_angstrom": [10.5, 10.5, 29.0], "elements": "Si O Si O O O O O O Si O O Si O O O Si O O O Si O O O Si O O O O O Si O Si Si Si Si Si Si O O O O O Si Si O O O Si O O Si O Si Si O O Si O Si O O O O Si O O O O O Si O O Hf O O O O O O O O Hf Hf O Hf O O Hf O O O O O O O O O Hf Hf Hf Hf Hf Hf Hf O Hf O O O O O Hf Hf Hf Hf O O O Hf O O O Hf O O O Hf O O O O O Hf Hf O O O O Hf O Hf O O O O Sr O O O O Sr O Sr Sr Sr O O Sr Nb O O Nb", "tags": "0010100110000100011111110000010100001110001101101101011001100100011011102112212211121121212121122212121112211112112122112222112222121221121212211111111111111111111", "positions_angstrom": [[4.132, 8.754, 5.878], [2.688, 8.373, 5.177], [1.345, -0.017, 11.646], [7.721, 10.191, 6.24], [7.982, 0.73, 11.718], [3.812, 10.216, 6.486], [1.936, 1.716, 5.997], [3.993, 2.522, 10.251], [2.637, -0.048, 12.678], [5.612, 3.394, 6.59], [0.353, 2.418, 8.087], [10.269, 0.332, 6.593], [8.254, 7.881, 8.414], [9.401, 2.62, 10.319], [8.756, 3.938, 7.849], [3.432, 5.638, 8.297], [9.342, 2.672, 8.68], [0.0, 0.748, 12.146], [4.585, 5.825, 12.069], [6.392, 1.76, 10.092], [4.819, 8.654, 10.352], [5.938, 4.365, 10.479], [5.464, 0.534, 12.359], [1.316, 6.528, 9.945], [0.407, 1.832, 6.548], [3.043, 1.366, 8.266], [9.001, 9.326, 8.397], [4.945, 4.82, 6.167], [0.233, 7.231, 5.498], [9.901, 6.804, 11.828], [9.237, 6.753, 5.937], [3.442, 7.98, 9.662], [8.638, 3.799, 6.222], [2.546, 6.866, 8.922], [3.883, 5.871, 6.742], [1.753, 7.31, 6.024], [0.877, 7.301, 11.305], [6.498, 0.459, 11.042], [4.506, 8.603, 12.017], [9.83, 2.774, 5.721], [2.514, 5.866, 5.846], [5.71, 3.415, 8.195], [9.133, 2.791, 12.978], [3.211, 5.73, 12.916], [7.04, 8.724, 6.02], [7.238, 6.043, 11.913], [1.79, 0.927, 10.426], [8.46, 1.379, 8.202], [5.457, 3.025, 9.738], [0.972, 8.92, 11.31], [4.424, 7.41, 6.766], [8.292, 7.315, 11.597], [5.634, 8.903, 5.216], [5.842, 5.86, 11.042], [9.26, 1.777, 11.739], [9.16, 6.843, 7.56], [8.917, 5.226, 5.509], [3.271, 1.112, 9.806], [8.283, 7.441, 9.962], [3.354, 1.25, 6.698], [6.888, 8.104, 7.542], [1.88, 6.676, 12.449], [7.098, 3.296, 5.925], [4.581, 2.198, 6.186], [8.854, 0.055, 7.352], [4.082, 10.281, 10.155], [6.319, 9.53, 10.306], [1.863, 7.658, 7.644], [7.842, 8.419, 12.637], [5.642, 7.153, 10.134], [4.225, 10.016, 12.762], [8.114, 7.74, 5.274], [8.802, 1.877, 23.172], [6.525, 1.942, 17.576], [7.699, 5.371, 19.531], [5.992, 1.875, 23.222], [8.802, 5.38, 23.169], [7.674, 8.81, 19.518], [1.062, 3.626, 21.41], [3.558, 8.876, 23.173], [4.94, 5.374, 19.228], [-0.289, 5.462, 19.062], [1.195, 8.974, 17.889], [10.097, 10.624, 22.798], [3.082, 1.63, 15.354], [3.878, 3.601, 19.103], [3.553, 1.882, 23.168], [7.722, 1.939, 19.45], [7.43, 1.877, 21.699], [4.992, 8.905, 19.303], [3.594, 7.125, 21.213], [2.487, 3.546, 17.609], [8.808, 8.878, 23.172], [5.16, 3.595, 17.452], [2.454, 5.327, 19.504], [3.55, 5.38, 23.173], [5.992, 5.375, 23.223], [3.587, 3.633, 21.213], [6.311, 5.374, 17.648], [4.847, 7.126, 22.798], [6.438, 8.816, 17.806], [2.181, 5.378, 21.697], [9.022, 3.662, 19.072], [9.084, 7.124, 19.135], [3.78, 7.093, 19.05], [6.313, 3.627, 21.409], [10.099, 7.126, 22.794], [1.276, 5.15, 15.69], [6.778, 1.788, 15.639], [-0.283, 1.887, 19.511], [9.746, 8.862, 14.906], [8.839, 3.625, 21.215], [1.215, 5.208, 17.658], [1.108, 1.899, 18.101], [7.429, 5.377, 21.698], [3.929, 10.617, 19.193], [8.842, 10.625, 21.214], [0.743, 5.377, 23.22], [-0.284, 8.856, 19.313], [9.045, 10.647, 19.102], [0.742, 1.875, 23.226], [5.999, 8.878, 23.224], [6.316, 10.626, 21.406], [4.842, 3.627, 22.796], [7.776, 7.063, 17.568], [5.015, 10.401, 17.165], [6.318, 7.128, 21.412], [4.85, 10.625, 22.797], [1.066, 10.627, 21.41], [3.592, 10.623, 21.215], [-0.225, 7.455, 17.152], [8.842, 7.128, 21.212], [6.179, 5.355, 15.66], [2.185, 8.878, 21.698], [2.178, 1.877, 21.699], [5.016, 1.776, 19.134], [5.164, 7.187, 17.496], [1.068, 7.128, 21.404], [7.728, 3.695, 17.478], [10.093, 3.625, 22.799], [2.285, 7.117, 17.628], [7.434, 8.877, 21.7], [0.749, 8.875, 23.221], [2.439, 8.905, 19.524], [4.492, 9.702, 14.35], [2.647, 4.255, 13.073], [1.472, 7.391, 14.89], [7.612, 10.576, 17.675], [2.064, 9.34, 15.903], [9.06, 6.063, 14.746], [0.003, 10.717, 17.597], [3.666, 4.046, 15.411], [-0.064, 3.466, 17.539], [7.791, 3.802, 14.928], [5.81, 7.253, 14.068], [7.85, 10.434, 14.225], [7.123, 8.565, 15.698], [2.539, 10.798, 17.735], [0.3, 4.56, 13.401], [8.827, 7.578, 15.76], [2.468, 1.918, 19.632], [3.591, 6.388, 14.333], [3.526, 10.508, 15.879]]}, "run_times": ["melt and quench of 2 cells with the learned potential PET-MAD, 64 runs (163 atoms): 3,030 to 8,620 s each on 4 vCPUs (AMD EPYC, Intel Xeon).", "r²SCAN relaxation, 128 runs (163 atoms): 146 to 1,236 s each on 16 vCPUs (AMD EPYC, Intel Xeon).", "HSE06 single point, 4 runs (163 atoms): 432 to 804 s each on 16 vCPUs (AMD EPYC)."]}